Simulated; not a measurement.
{"formula": "FeGa3", "space_group": "P4_2/mnm", "property": "relaxed structure and ground state", "method": {"name": "HSEsol", "program": "dft", "in_general": "The crystal is relaxed with density functional theory in a plane-wave PAW code, using HSEsol, a hybrid of PBEsol with a quarter of exact exchange at short range, with spin. DFT starts from a learned potential's guess (PET-MAD or PET-OMat) where that lies near the starting structure, and from the starting structure too where the guess goes far. A few collinear magnetic orders are tried wherever a moment survives, and the relaxation keeps the starting symmetry unless such an order lowers it. All this is at 0 K, for perfectly ordered crystals, without zero-point energy, spin–orbit coupling, a Hubbard U or long-range dispersion forces. Here r²SCAN relaxes each crystal first and searches its magnetic orders. HSEsol then relaxes it again on a coarser k-mesh, and its energy is corrected to the usual mesh by the change that r²SCAN shows between the two. In HSE06, where we tested it, that leaves an error of about 2 meV per atom in an insulator, and up to 20 in a metal. Where both functionals give a crystal no moments and a gap of over 0.15 eV, and r²SCAN shows that the coarser mesh displaces its structure, that is corrected in the same way.", "caveats": ["HSEsol keeps HSE06's screening length, which HSE06's authors chose partly by its agreement with 13 solids' measured band gaps, and this crystal may have been among them."]}, "values": {"volume_Å3_per_atom": 15.02, "density_g_per_cm3": 7.33, "formation_energy_eV_per_atom": 0.001, "band_gap_eV": 0.88, "least_direct_gap_eV": 1.52, "magnetic_order": "none"}, "structure": {"cell": {"a": 6.13, "c": 6.394}, "sites": [["Fe", "4f", 0.1562, 0.1562, 0], ["Ga", "4c", 0, 0.5, 0], ["Ga", "8j", 0.3454, 0.3454, 0.2627]], "relaxed_in": "HSEsol", "starting_structure": "a measured one from the Crystallography Open Database", "before_relaxation": {"space_group": "P4_2/mnm", "cell": {"a": 6.263, "c": 6.555}, "sites": [["Fe", "4f", 0.1563, 0.1563, 0], ["Ga", "4c", 0, 0.5, 0], ["Ga", "8j", 0.3444, 0.3444, 0.262]]}}, "measured": ["Measured at an unlisted temperature: a = 6.263 Å and c = 6.555 Å (Häussermann et al., Journal of Solid State Chemistry 165, 94, 2002; COD 1534868). The relaxed volume is 6.6% smaller. In the measured cell, the relaxed fractional coordinates put every atom within 0.01 Å of its measured place."], "notes_on_the_results": {"notes": ["Relaxed FeGa₃: space group P4_2/mnm, 16 atoms in the primitive cell, 15.02 Å³ per atom, 7.33 g/cm³", "Neighbours: Fe has 8 Ga (2 at 2.31, 2 at 2.35 and 4 at 2.44 Å) and 1 Fe at 2.71 Å. Ga1 has 2 Fe at 2.31 Å (180° apart) and 8 Ga (4 at 2.77 and 4 at 2.86 Å). Ga2 has 3 Fe (1 at 2.35 and 2 at 2.44 Å) and 5 Ga (1 at 2.68, 2 at 2.77 and 2 at 2.86 Å).", "Formation energy: 0.001 eV per atom, from ferromagnetic bcc Fe (space group Im-3m) and α-Ga (space group Cmce).", "Magnetism: no moments. No lower state with moments came from a search in r²SCAN, or from a start with high spins in HSEsol.", "r²SCAN had relaxed the crystal to 15.53 Å³ per atom.", "Band gap (HSEsol): 0.88 eV, indirect, from A to a point near k = (0, 0, 0.39). The least direct gap is 1.52 eV, at a point near k = (0.33, 0.33, 0.33). On this structure r²SCAN's gap is 0.55 eV, and its least direct gap is 0.87 eV. Here k is in the reciprocal axes of the conventional cell."]}, "run_times": {"this_calculation": ["r²SCAN single point, 5 runs (16 atoms): from 12 s (32 k-points) to 5.2 min (36 k-points, spin-polarised) on 4 vCPUs (Intel Xeon), summing to 7.3 min.", "r²SCAN relaxation (16 atoms, 5×5×5 k-mesh, 5 steps): 16 s on 16 vCPUs (AMD EPYC).", "HSEsol single point, 3 runs (16 atoms, 32 k-points): from 50 s to 3.3 min (spin-polarised) on 16 vCPUs, summing to 6.5 min.", "HSEsol relaxation (16 atoms, 32 k-points, 5 steps): 3.0 min on 16 vCPUs (AMD EPYC).", "r²SCAN single point with band energies (16 atoms, 5×5×5 k-mesh, bands at 58 k-points): 6 s on 16 vCPUs (AMD EPYC).", "r²SCAN single point with band energies, 2 runs (16 atoms, 5×5×5 k-mesh): 9 s (bands at 6 k-points) and 24 s (bands at 10 k-points) on 4 vCPUs.", "HSEsol single point with band energies (16 atoms, 54 k-points, bands at 2 k-points): 65 s on 16 vCPUs (AMD EPYC).", "Together these used 3.5 vCPU-hours."]}}